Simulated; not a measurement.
{"formula": "MnRh2O4", "space_group": "Fd-3m", "property": "Bader charges", "method": {"name": "r²SCAN+U (U = 1.7 eV on Mn), with Bader's analysis of the density", "program": "our DFT code", "known_error": "In our tests on over 100 crystals, our DFT code's and VASP's mean charges of an element differed by 0.01 e in the median, and by about 0.3 e at most, in perchlorates, where our DFT code's match a calculation with all the electrons."}, "notes": ["A Bader charge is not an oxidation state: in a salt it's usually smaller, and in an alloy it also counts how the atoms share the space.", "Our own script averages the atoms' charges, and gives any maximum of the density on a bond between two like atoms of a non-metal or metalloid to those atoms.", "The remaining notes are on the crystal's structure and ground state.", "In our tests on oxides, the gap in r²SCAN with a U missed measured ones by 0.5 eV on average, and was about as often too wide as too narrow.", "r²SCAN+U can choose the wrong magnetic order, or give one to a crystal that really has none."], "structure": {"origin_choice": 2, "cell": {"a": 8.634}, "sites": [["Mn", "8a", 0.125, 0.125, 0.125], ["Rh", "16d", 0.5, 0.5, 0.5], ["O", "32e", 0.2627, 0.2627, 0.2627]], "relaxed_in": "r²SCAN+U (U = 1.7 eV on Mn)", "starting_structure": "a calculated one from the Materials Project"}, "values": {"mean_charges_e": {"Mn": 1.51, "Rh": 1.35, "O": -1.05}, "mean_basin_volumes_Å3": {"Mn": 12.5, "Rh": 11.8, "O": 11.1}}, "ground_state": {"method": "r²SCAN+U", "program": "our DFT code", "energy_above_hull_meV_per_atom": 0, "magnetic_order": "antiferromagnetic"}, "run_times": {"this_property": ["Our DFT code, r²SCAN+U single point with Bader charges (14 atoms, 6×6×6 k-mesh, spin-polarised): 36 s on 4 vCPUs (AMD EPYC)."]}}